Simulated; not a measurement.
{"formula": "Tl6SI4", "space_group": "P4/mnc", "property": "relaxed structure and ground state", "method": {"name": "r²SCAN-L", "program": "VASP 6.6.1", "in_general": "The crystal is relaxed with density functional theory in VASP, a plane-wave PAW code, using r²SCAN-L, a meta-GGA functional that takes the density's Laplacian in place of the orbitals' kinetic energy, with spin. DFT starts from a learned potential's guess (PET-MAD or PET-OMat) where that lies near the starting structure, and from the starting structure too where the guess goes far. A few collinear magnetic orders are tried wherever a moment survives, and the relaxation keeps the starting symmetry unless such an order lowers it. All this is at 0 K, for perfectly ordered crystals, without zero-point energy, spin–orbit coupling, a Hubbard U or long-range dispersion forces. VASP gives the energies, forces and stresses, and our own optimiser moves the atoms and the cell, with the stress corrected for the finite cutoff. With moments it converges badly in VASP at these settings. In our tests on 16 small magnets a tenth of its runs failed, and only four crystals had a result after four or more hours on 16 CPUs. Four elements that it doesn't take here converged in it to energies that seem too low by over 0.1 eV per atom, and a compound could do the same.", "caveats": ["Spin–orbit coupling, which is left out, may narrow this gap. In our tests on 202 insulators with thallium, pooled over methods from PBE and r²SCAN to hybrids and G₀W₀, it took 0.15 eV off the gap in the median, and up to 1.0.", "In our tests this functional took one or more elements, which it isn't run on, to energies that seem too low by over 0.1 eV per atom. A compound could do the same."]}, "structure": {"cell": {"a": 9.38, "c": 9.84}, "sites": [["Tl", "4e", 0, 0, 0.295], ["Tl", "8h", 0.1022, 0.3049, 0], ["S", "2a", 0, 0, 0], ["I", "8g", 0.1657, 0.6657, 0.25]], "relaxed_in": "r²SCAN-L", "starting_structure": "a measured one from the Crystallography Open Database", "before_relaxation": {"space_group": "P4/mnc", "cell": {"a": 9.176, "c": 9.588}, "sites": [["Tl", "4e", 0, 0, 0.2984], ["Tl", "8h", 0.1076, 0.3101, 0], ["S", "2a", 0, 0, 0], ["I", "8g", 0.1623, 0.6623, 0.25]]}}, "values": {"volume_Å3_per_atom": 39.35, "density_g_per_cm3": 6.77, "formation_energy_eV_per_atom": -0.698, "band_gap_eV": 1.98, "least_direct_gap_eV": 1.98, "magnetic_order": "none"}, "measured": ["Measured at an unlisted temperature: a = 9.176 Å and c = 9.588 Å (Nguyen et al., Chemistry of Materials, 2013; COD 4001792). The relaxed volume is 7.2% larger. In the measured cell, the relaxed fractional coordinates put every atom within 0.07 Å of its measured place."], "notes_on_the_results": {"notes": ["Relaxed Tl₆SI₄: space group P4/mnc, 22 atoms in the primitive cell, 39.35 Å³ per atom, 6.77 g/cm³", "Neighbours: Tl1 has 1 S at 2.90 Å and 4 I at 3.53 Å. Tl2 has 1 S at 3.02 Å, 6 I (4 at 3.53 and 2 at 4.23 Å) and 5 Tl (1 at 4.13, 2 at 4.19 and 2 at 4.26 Å). S has 6 Tl (2 at 2.90 and 4 at 3.02 Å). I has 8 Tl (6 at 3.53 and 2 at 4.23 Å).", "Formation energy: −0.698 eV per atom, from hcp Tl (space group P6_3/mmc), orthorhombic S₈ (space group Fddd) and solid I₂ (space group Cmce).", "Magnetism: no moments survive from a start with parallel spins.", "Band gap (r²SCAN-L): 1.98 eV, direct, at Γ. Spin–orbit coupling, which is left out, may narrow this gap. In our tests on 202 insulators with thallium, pooled over methods from PBE and r²SCAN to hybrids and G₀W₀, it took 0.15 eV off the gap in the median, and up to 1.0."]}, "run_times": {"this_calculation": ["VASP, r²SCAN-L single point (22 atoms, 8 k-points, spin-polarised, light settings): 20 min on 4 vCPUs (Intel Xeon).", "The learned potential PET-OMat, finite-difference Hessian to precondition DFT's relaxation, 2 runs (22 atoms): 12 to 16 s each on 4 vCPUs (AMD EPYC).", "VASP, r²SCAN-L relaxation, 2 runs (22 atoms): 33 min (36 k-points, 3 steps) and 73 min (8 k-points, 4 steps) on 16 vCPUs.", "VASP, r²SCAN-L single point with band energies (22 atoms, 3×3×3 k-mesh, bands at 57 k-points): 20 min on 16 vCPUs (Intel Xeon).", "Together these used 35 vCPU-hours."]}}